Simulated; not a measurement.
{"formula": "HfZrRh2", "space_group": "Cmcm", "property": "optical response and colour of a metal", "method": {"name": "r²SCAN", "program": "dft", "known_error": "In our tests on 21 metals, its reflectance near 633 nm missed the measured one by 4 percentage points in the median, but by 19 to 28 in copper, TiN and AuAl₂, and in an earlier test by 38 in VN."}, "notes": ["The spectrum is that of independent particles, without local fields or spin–orbit coupling. The free electrons' damping isn't calculated, but taken as 0.1 eV. The transitions between bands are smeared by 0.1 eV, and their lifetimes, which would smooth peaks and dips, are left out.", "A reflectance is a flat surface's at normal incidence, and the colour is that of its mirror reflection in daylight. They and ε are means over polarisations. The film is free-standing and has that mean ε, and the sunlight is AM1.5G. The sphere is far smaller than the wavelength, and a value for a range is a mean over photon energy. The dip is the lowest clear local minimum from 390 to 750 nm, and its place is only rough.", "The lowest plasmon is taken as the first energy at which ε₁ rises through zero with an ε₂ under 2, or under 5 if that zero is sharp. The strongest peak of energy loss can lie far higher. Over 8 eV ε₁ often grazes zero, so the plasmon can be many eV wide, and another zero could have counted. Its energy hasn't been tested against measurement."], "structure": {"cell": {"a": 3.345, "b": 19.577, "c": 4.353}, "sites": [["Hf", "4c", 0, 0.0606, 0.25], ["Zr", "4c", 0, 0.8059, 0.25], ["Rh", "4c", 0, 0.4438, 0.25], ["Rh", "4c", 0, 0.6675, 0.25]], "relaxed_in": "r²SCAN", "starting_structure": "a calculated one from the Open Quantum Materials Database"}, "values": {"unscreened_plasma_energy_of_free_electrons_eV": 3.91, "least_unscreened_plasma_energy_over_polarisations_eV": 2.32, "polarisation_of_plasmon_and_onset": "along a", "lowest_plasmon_eV": 12.29, "interband_onset_eV": null, "reflectance_percent": {"450 nm": 41, "550 nm": 48, "633 nm": 53, "650 nm": 54}, "permittivity_at_633_nm": {"ε1": -0.21, "ε2": 20}, "dip_in_reflectance": {"wavelength_nm": 440, "reflectance_percent": 41}, "interband_ε2": {"0.5 eV": 44, "0.75 eV": 40, "1 eV": 35, "1.25 eV": 31, "1.5 eV": 28, "2 eV": 19, "3 eV": 13, "5 eV": 14}, "plasmonic_quality_−ε1/ε2_at_633_nm": 0.01, "colour_CIELAB": {"L*": 75, "a*": 0, "b*": 7, "C*": 7}, "sunlight_absorbed_by_an_opaque_piece_percent": 44, "daylight_through_a_10_nm_film_percent": 27, "width_of_hyperbolic_range_eV": 0.0, "absorption_of_a_small_sphere_in_water_um2_per_um3": {"400 to 700 nm": 14, "700 to 1350 nm": 4.7}, "mean_interband_ε2_from_800_to_2500_nm": 35}, "ground_state": {"method": "r²SCAN", "program": "dft", "energy_above_hull_meV_per_atom": 0, "magnetic_order": "none"}, "notes_on_the_results": {"notes": ["The free electrons' plasma energy is 3.91 eV (5.2 along a, 2.3 along b and 3.6 along c). The plasmon is given for light polarised along a, where the crystal conducts best. That polarisation's ε₁ first rises through zero at 1.96 eV, but with an ε₂ of 13 that is too damped to count as a plasmon. The lowest zero that is sharp, or has little loss, is the plasmon at 12.29 eV.", "Up to 8 eV, the mean ε₂ of the transitions between bands has a local peak of 17 at 4.4 eV. For light polarised along a, the ε₂ of the transitions between bands is already over 1 at 0.3 eV, the lowest energy that is looked at, so no onset is given. A clear window, in which it stays under 1 just above the plasmon, is looked for only where the plasmon lies under 5 eV.", "At 633 nm, by axis, ε is −0.04 + 13i along a, −2.9 + 25i along b and 2.3 + 20i along c. Depending on the polarisation, it reflects 47% along a, 60% along b and 52% along c, a contrast of 13 points.", "The absorption of a small sphere of it in water has no strong, clear peak between 0.5 and 5 eV, but rises to 37 μm² per μm³ by 5 eV. The sphere's plasmon needs ε₁ near −3.5 and a small ε₂.", "From 0.3 eV, the lowest energy that is looked at, to 2.50 eV, ε₁ is negative for one polarisation and positive for another, and that is the widest of several such stretches. But to count as hyperbolic it has to be larger in size than ε₂ in both, and no such range is 0.05 eV wide. Within that stretch it comes nearest at 0.44 eV, where ε is −92 + 84i along a, 34 + 51i along b and −32 + 45i along c."]}, "run_times": {"this_property": ["r²SCAN single point with independent-particle optics (8 atoms, 450 k-points, 225-point k-mesh for the optics, 158 bands, k·p interpolation between the k-points): 2.0 min on 4 vCPUs (AMD EPYC)."]}}